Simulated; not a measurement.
{"formula": "CsLiPbSe2", "space_group": "C2/m", "property": "spin–orbit splittings at the band edges", "method": {"name": "r²SCAN with spin–orbit coupling", "program": "dft", "known_error": "In our tests on 11 semiconductors with no atom heavier than tellurium, r²SCAN's split-off energies were typically 5% under the measured ones (in Carrier and Wei, arXiv:cond-mat/0403409), while its gaps are usually too narrow, and its spin splittings have had only one test against measurement (Sakano et al., arXiv:1205.3005)."}, "notes": ["The bands, and so the gap, were made self-consistent with spin–orbit coupling, with no atom moved.", "The crystal has an inversion, which with time reversal keeps every level twofold, so no band's spins are split.", "Coordinates of k are in the reciprocal axes of the conventional cell.", "The remaining notes are on the crystal's structure and ground state.", "Without spin–orbit coupling, the gap in r²SCAN+rVV10 of a compound of Pb, Bi or Po can be far wider than the real one, as it is in PbTe and Bi₂Te₃.", "With spin–orbit coupling a gap in r²SCAN+rVV10 is usually too narrow, so it needn't be nearer the real one than the gap without."], "caution": "The crystal's structure or ground state is in some doubt; see the notes after the results.", "structure": {"cell": {"a": 15.269, "b": 4.474, "c": 9.86, "beta": 90.69}, "sites": [["Cs", "4i", 0.1616, 0, 0.1815], ["Li", "4i", 0.1937, 0, 0.5654], ["Pb", "4i", 0.4468, 0, 0.2874], ["Se", "4i", 0.1515, 0, 0.8194], ["Se", "4i", 0.3624, 0, 0.5313]], "relaxed_in": "r²SCAN+rVV10", "starting_structure": "a calculated one from the Alexandria database"}, "values": {"r²SCAN_gap_without_the_coupling_eV": 1.91, "r²SCAN_gap_with_the_coupling_eV": 1.69, "valence_top_at": "near k = (1, 0.17, 0)", "conduction_bottom_at": "zone-boundary point k = (1, 0, 0)", "valence_spin_splitting_meV": 0, "valence_spin_splitting_coefficient_α_eV_Å": 0, "conduction_spin_splitting_meV": 0, "conduction_spin_splitting_coefficient_α_eV_Å": 0}, "ground_state": {"method": "r²SCAN+rVV10", "program": "dft", "energy_above_hull_meV_per_atom": 28, "magnetic_order": "none"}, "notes_on_the_results": {"notes": ["Without the coupling, neither edge is a threefold level that lies clear of the other bands, so no split-off energy is given.", "The remaining notes are on the crystal's structure and ground state.", "The crystal's strongest bonds, judged by their lengths, formed layers before its relaxation, and now form a three-dimensional network."]}, "run_times": {"this_property": ["r²SCAN single point, 2 runs (10 atoms): 11 s (30 k-points) and 15 s (108 k-points) on 4 vCPUs (Intel Xeon).", "r²SCAN single point with band energies (10 atoms, 30 k-points, bands at 80 k-points): 31 s on 16 vCPUs (Intel Xeon).", "r²SCAN single point with band energies (10 atoms, 30 k-points, bands at 36 k-points): 9 s on 4 vCPUs (AMD EPYC).", "r²SCAN+SOC single point with band energies (10 atoms, 30 k-points, with a search for the band edges over many further k-points): 12 s on 16 vCPUs (Intel Xeon).", "Together these used 14 vCPU-minutes."]}}